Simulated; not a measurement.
{"material": "amorphous Mg₀.₆Ti₀.₄O₁.₄ on 4H-SiC", "family": "amorphous insulators on GaN and silicon carbide", "design": {"channel": "4H-SiC", "host": "Mg", "guest": "Ti", "share": 0.4, "nitrogen": 0}, "what": "one periodic stack of amorphous Mg₀.₆Ti₀.₄O₁.₄ and 4H-SiC(0001), with two interfaces", "formula": "Mg27Ti18C120H24O75Si120", "method": "Quenched from the melt with the learned potential PET-MAD, and partly relaxed in r²SCAN with the channel's inner planes held. The barriers use this stack's line-up, HSE06 edges for the channel, and dielectric-dependent PBE0 edges for the vibrating glass. The channel is two mirrored halves, whose backs are capped with hydrogen and face each other across a gap.", "check_against_measurements": {"summary": "Barriers for holes were compared with 18 photoemission values from three groups, mostly of simple oxides on GaN. A change of insulator within one group's values was 0.63 eV off, against 1.03 eV for predicting no change, but among the metal oxides alone it was hardly better than predicting no change. Barriers for electrons failed the same check (1.6 eV off, no better than no change), and oxynitrides, the interface's own dipole and the other properties are unchecked.", "properties": {"barrier for holes": {"bar": "missed, with an error in a change of 0.63 eV, where 0.5 was allowed and predicting no change gives 1.03", "least_change_taken_as_resolved": "0.65 eV"}}, "failed": {"barrier for electrons": "an error in a change of 1.63 eV, against a bar of 0.50 and 1.60 for predicting no change"}}, "known_limit": "Against 12 measured cases on GaN and SiC, ten of this method's conduction edges were within about 0.8 eV, as often high as low. MgO's was about 3 eV too low, and that of an oxide of Al and Ti 1.5 eV too high. So a change in the barrier for electrons between insulators was no better than predicting none.", "caveats": ["By our own rule, a cell is partly crystallised if its cations' strongest Bragg peak is over half a perfect crystal's. Glassy ones have 0.15 to 0.4 of it, and some lie between.", "The hybrid's gaps of these glasses can miss those of real films by about 2 eV either way. Silica's is 9.9 eV against a measured 8.9 (Afanas'ev and Stesmans, 2000), and MgO's barriers on GaN are 2.3 eV for holes and 0.1 for electrons, against a measured 1.2 and 2.8 (Supardan and colleagues, 2019)."], "why_null": "On GaN, this method put the conduction edge about 3 eV too low for MgO, and 1.5 eV too high for an oxide of Al and Ti, so it gives no barrier for electrons for insulators like those.", "quench_ps": 13.8, "partly_crystallised": false, "strongest_bragg_peak_of_the_cations": 0.34, "barriers_ev": {"electrons": null, "holes": 2.418}, "r2scan_gap_at_one_k_point_ev": 1.505, "largest_force_left_ev_angstrom": 0.234, "structure_from_learned_potential": {"lattice_angstrom": [[9.228, 5.328, 0.0], [-9.228, 5.328, 0.0], [0.0, 0.0, 45.157]], "sites_fractional": [["Si", 0.002, 0.5012, 0.608], ["Si", 0.1684, 0.836, 0.6056], ["Si", 0.0048, 0.0044, 0.6053], ["Si", 0.1676, 0.3401, 0.6074], ["Si", 0.3374, 0.6711, 0.6075], ["Si", 0.3319, 0.1697, 0.6067], ["Si", 0.5018, 0.5052, 0.6067], ["Si", 0.6663, 0.8327, 0.6067], ["Si", 0.502, 0.006, 0.6078], ["Si", 0.6675, 0.3378, 0.6087], ["Si", 0.8385, 0.6722, 0.6078], ["Si", 0.8349, 0.1708, 0.6064], ["C", 0.1687, 0.6684, 0.5937], ["C", 0.3344, 0.004, 0.5929], ["C", 0.1685, 0.173, 0.5928], ["C", 0.3354, 0.5047, 0.593], ["C", 0.5012, 0.8377, 0.5935], ["C", 0.5001, 0.3359, 0.5937], ["C", 0.6688, 0.6683, 0.5927], ["C", 0.8346, 0.0014, 0.5932], ["C", 0.6677, 0.1715, 0.5936], ["C", 0.8355, 0.5021, 0.5941], ["C", 0.0032, 0.837, 0.5924], ["C", 0.0015, 0.3367, 0.5928], ["Si", 0.1668, 0.6666, 0.5514], ["Si", 0.3336, 0.0008, 0.5511], ["Si", 0.1671, 0.1681, 0.551], ["Si", 0.3337, 0.501, 0.5512], ["Si", 0.5, 0.8339, 0.5514], ["Si", 0.5001, 0.3337, 0.5515], ["Si", 0.6669, 0.6667, 0.5512], ["Si", 0.8333, 1.0, 0.5512], ["Si", 0.6667, 0.1678, 0.5516], ["Si", 0.8335, 0.4999, 0.5518], ["Si", 0.0002, 0.8336, 0.5508], ["Si", 0.0002, 0.3341, 0.5512], ["C", 0.1667, 0.5, 0.5373], ["C", 0.3333, 0.8333, 0.5373], ["C", 0.1667, 1.0, 0.5373], ["C", 0.3333, 0.3333, 0.5373], ["C", 0.5, 0.6667, 0.5373], ["C", 0.5, 0.1667, 0.5373], ["C", 0.6667, 0.5, 0.5373], ["C", 0.8333, 0.8333, 0.5373], ["C", 0.6667, 1.0, 0.5373], ["C", 0.8333, 0.3333, 0.5373], ["C", 0.0, 0.6667, 0.5373], ["C", 0.0, 0.1667, 0.5373], ["Si", 0.1667, 0.5, 0.4954], ["Si", 0.3333, 0.8333, 0.4954], ["Si", 0.1667, 1.0, 0.4954], ["Si", 0.3333, 0.3333, 0.4954], ["Si", 0.5, 0.6667, 0.4954], ["Si", 0.5, 0.1667, 0.4954], ["Si", 0.6667, 0.5, 0.4954], ["Si", 0.8333, 0.8333, 0.4954], ["Si", 0.6667, 1.0, 0.4954], ["Si", 0.8333, 0.3333, 0.4954], ["Si", 0.0, 0.6667, 0.4954], ["Si", 0.0, 0.1667, 0.4954], ["C", 0.1667, 0.6667, 0.4814], ["C", 0.3333, 0.0, 0.4814], ["C", 0.1667, 0.1667, 0.4814], ["C", 0.3333, 0.5, 0.4814], ["C", 0.5, 0.8333, 0.4814], ["C", 0.5, 0.3333, 0.4814], ["C", 0.6667, 0.6667, 0.4814], ["C", 0.8333, 0.0, 0.4814], ["C", 0.6667, 0.1667, 0.4814], ["C", 0.8333, 0.5, 0.4814], ["C", 0.0, 0.8333, 0.4814], ["C", 0.0, 0.3333, 0.4814], ["Si", 0.1667, 0.6667, 0.4396], ["Si", 0.3333, 0.0, 0.4396], ["Si", 0.1667, 0.1667, 0.4396], ["Si", 0.3333, 0.5, 0.4396], ["Si", 0.5, 0.8333, 0.4396], ["Si", 0.5, 0.3333, 0.4396], ["Si", 0.6667, 0.6667, 0.4396], ["Si", 0.8333, 0.0, 0.4396], ["Si", 0.6667, 0.1667, 0.4396], ["Si", 0.8333, 0.5, 0.4396], ["Si", 0.0, 0.8333, 0.4396], ["Si", 0.0, 0.3333, 0.4396], ["C", 1.0, 0.5, 0.4258], ["C", 0.1667, 0.8333, 0.4258], ["C", 0.0, 0.0, 0.4258], ["C", 0.1667, 0.3333, 0.4258], ["C", 0.3333, 0.6667, 0.4258], ["C", 0.3333, 0.1667, 0.4258], ["C", 0.5, 0.5, 0.4258], ["C", 0.6667, 0.8333, 0.4258], ["C", 0.5, 1.0, 0.4258], ["C", 0.6667, 0.3333, 0.4258], ["C", 0.8333, 0.6667, 0.4258], ["C", 0.8333, 0.1667, 0.4258], ["Si", 1.0, 0.5, 0.3838], ["Si", 0.1667, 0.8333, 0.3838], ["Si", 0.0, 0.0, 0.3838], ["Si", 0.1667, 0.3333, 0.3838], ["Si", 0.3333, 0.6667, 0.3838], ["Si", 0.3333, 0.1667, 0.3838], ["Si", 0.5, 0.5, 0.3838], ["Si", 0.6667, 0.8333, 0.3838], ["Si", 0.5, 1.0, 0.3838], ["Si", 0.6667, 0.3333, 0.3838], ["Si", 0.8333, 0.6667, 0.3838], ["Si", 0.8333, 0.1667, 0.3838], ["C", 0.1667, 0.6667, 0.3699], ["C", 0.3333, 0.0, 0.3699], ["C", 0.1667, 0.1667, 0.3699], ["C", 0.3333, 0.5, 0.3699], ["C", 0.5, 0.8333, 0.3699], ["C", 0.5, 0.3333, 0.3699], ["C", 0.6667, 0.6667, 0.3699], ["C", 0.8333, 0.0, 0.3699], ["C", 0.6667, 0.1667, 0.3699], ["C", 0.8333, 0.5, 0.3699], ["C", 0.0, 0.8333, 0.3699], ["C", 0.0, 0.3333, 0.3699], ["H", 0.1667, 0.6667, 0.3462], ["H", 0.3333, 0.0, 0.3462], ["H", 0.1667, 0.1667, 0.3462], ["H", 0.3333, 0.5, 0.3462], ["H", 0.5, 0.8333, 0.3462], ["H", 0.5, 0.3333, 0.3462], ["H", 0.6667, 0.6667, 0.3462], ["H", 0.8333, 0.0, 0.3462], ["H", 0.6667, 0.1667, 0.3462], ["H", 0.8333, 0.5, 0.3462], ["H", 0.0, 0.8333, 0.3462], ["H", 0.0, 0.3333, 0.3462], ["Si", 0.9988, 0.4977, 0.0007], ["Si", 0.1576, 0.827, 0.9983], ["Si", 0.9952, 0.9959, 0.0004], ["Si", 0.166, 0.3339, 0.9997], ["Si", 0.3357, 0.6708, 0.9998], ["Si", 0.332, 0.1617, 0.9976], ["Si", 0.4962, 0.4961, 0.9981], ["Si", 0.6644, 0.8334, 0.0006], ["Si", 0.5014, 0.0002, 0.0006], ["Si", 0.6691, 0.3322, 0.001], ["Si", 0.8301, 0.6641, 0.0007], ["Si", 0.8358, 0.1658, 0.0007], ["C", 0.1657, 0.6659, 0.0131], ["C", 0.3293, 0.9952, 0.0125], ["C", 0.1661, 0.165, 0.0123], ["C", 0.333, 0.5008, 0.0132], ["C", 0.4997, 0.834, 0.0148], ["C", 0.4978, 0.3305, 0.013], ["C", 0.6623, 0.664, 0.0131], ["C", 0.8317, 0.9987, 0.0146], ["C", 0.6685, 0.1653, 0.0145], ["C", 0.8341, 0.4998, 0.0146], ["C", 0.9971, 0.8313, 0.0143], ["C", 0.0, 0.3321, 0.0145], ["Si", 0.1666, 0.6669, 0.0554], ["Si", 0.3322, 0.9991, 0.055], ["Si", 0.167, 0.1665, 0.055], ["Si", 0.3335, 0.5002, 0.0553], ["Si", 0.4999, 0.8334, 0.0561], ["Si", 0.4991, 0.3327, 0.0551], ["Si", 0.6655, 0.6659, 0.0554], ["Si", 0.833, 0.9998, 0.0561], ["Si", 0.667, 0.1663, 0.056], ["Si", 0.8336, 0.5001, 0.056], ["Si", 0.9998, 0.8331, 0.0558], ["Si", 0.0, 0.3331, 0.056], ["C", 0.1667, 0.5, 0.0696], ["C", 0.3333, 0.8333, 0.0696], ["C", 0.1667, 1.0, 0.0696], ["C", 0.3333, 0.3333, 0.0696], ["C", 0.5, 0.6667, 0.0696], ["C", 0.5, 0.1667, 0.0696], ["C", 0.6667, 0.5, 0.0696], ["C", 0.8333, 0.8333, 0.0696], ["C", 0.6667, 1.0, 0.0696], ["C", 0.8333, 0.3333, 0.0696], ["C", 0.0, 0.6667, 0.0696], ["C", 0.0, 0.1667, 0.0696], ["Si", 0.1667, 0.5, 0.1115], ["Si", 0.3333, 0.8333, 0.1115], ["Si", 0.1667, 1.0, 0.1115], ["Si", 0.3333, 0.3333, 0.1115], ["Si", 0.5, 0.6667, 0.1115], ["Si", 0.5, 0.1667, 0.1115], ["Si", 0.6667, 0.5, 0.1115], ["Si", 0.8333, 0.8333, 0.1115], ["Si", 0.6667, 1.0, 0.1115], ["Si", 0.8333, 0.3333, 0.1115], ["Si", 0.0, 0.6667, 0.1115], ["Si", 0.0, 0.1667, 0.1115], ["C", 0.1667, 0.6667, 0.1255], ["C", 0.3333, 0.0, 0.1255], ["C", 0.1667, 0.1667, 0.1255], ["C", 0.3333, 0.5, 0.1255], ["C", 0.5, 0.8333, 0.1255], ["C", 0.5, 0.3333, 0.1255], ["C", 0.6667, 0.6667, 0.1255], ["C", 0.8333, 0.0, 0.1255], ["C", 0.6667, 0.1667, 0.1255], ["C", 0.8333, 0.5, 0.1255], ["C", 0.0, 0.8333, 0.1255], ["C", 0.0, 0.3333, 0.1255], ["Si", 0.1667, 0.6667, 0.1673], ["Si", 0.3333, 0.0, 0.1673], ["Si", 0.1667, 0.1667, 0.1673], ["Si", 0.3333, 0.5, 0.1673], ["Si", 0.5, 0.8333, 0.1673], ["Si", 0.5, 0.3333, 0.1673], ["Si", 0.6667, 0.6667, 0.1673], ["Si", 0.8333, 0.0, 0.1673], ["Si", 0.6667, 0.1667, 0.1673], ["Si", 0.8333, 0.5, 0.1673], ["Si", 0.0, 0.8333, 0.1673], ["Si", 0.0, 0.3333, 0.1673], ["C", 1.0, 0.5, 0.1811], ["C", 0.1667, 0.8333, 0.1811], ["C", 0.0, 0.0, 0.1811], ["C", 0.1667, 0.3333, 0.1811], ["C", 0.3333, 0.6667, 0.1811], ["C", 0.3333, 0.1667, 0.1811], ["C", 0.5, 0.5, 0.1811], ["C", 0.6667, 0.8333, 0.1811], ["C", 0.5, 1.0, 0.1811], ["C", 0.6667, 0.3333, 0.1811], ["C", 0.8333, 0.6667, 0.1811], ["C", 0.8333, 0.1667, 0.1811], ["Si", 1.0, 0.5, 0.223], ["Si", 0.1667, 0.8333, 0.223], ["Si", 0.0, 0.0, 0.223], ["Si", 0.1667, 0.3333, 0.223], ["Si", 0.3333, 0.6667, 0.223], ["Si", 0.3333, 0.1667, 0.223], ["Si", 0.5, 0.5, 0.223], ["Si", 0.6667, 0.8333, 0.223], ["Si", 0.5, 1.0, 0.223], ["Si", 0.6667, 0.3333, 0.223], ["Si", 0.8333, 0.6667, 0.223], ["Si", 0.8333, 0.1667, 0.223], ["C", 0.1667, 0.6667, 0.237], ["C", 0.3333, 0.0, 0.237], ["C", 0.1667, 0.1667, 0.237], ["C", 0.3333, 0.5, 0.237], ["C", 0.5, 0.8333, 0.237], ["C", 0.5, 0.3333, 0.237], ["C", 0.6667, 0.6667, 0.237], ["C", 0.8333, 0.0, 0.237], ["C", 0.6667, 0.1667, 0.237], ["C", 0.8333, 0.5, 0.237], ["C", 0.0, 0.8333, 0.237], ["C", 0.0, 0.3333, 0.237], ["H", 0.1667, 0.6667, 0.2607], ["H", 0.3333, 0.0, 0.2607], ["H", 0.1667, 0.1667, 0.2607], ["H", 0.3333, 0.5, 0.2607], ["H", 0.5, 0.8333, 0.2607], ["H", 0.5, 0.3333, 0.2607], ["H", 0.6667, 0.6667, 0.2607], ["H", 0.8333, 0.0, 0.2607], ["H", 0.6667, 0.1667, 0.2607], ["H", 0.8333, 0.5, 0.2607], ["H", 0.0, 0.8333, 0.2607], ["H", 0.0, 0.3333, 0.2607], ["O", 0.8944, 0.586, 0.9093], ["O", 0.0065, 0.9868, 0.8024], ["O", 0.5251, 0.8608, 0.6966], ["Ti", 0.4996, 0.4741, 0.7197], ["Mg", 0.7661, 0.3888, 0.8913], ["Ti", 0.2683, 0.0653, 0.8412], ["O", 0.1995, 0.6867, 0.6912], ["O", 0.6757, 0.1631, 0.8616], ["Mg", 0.1367, 0.7945, 0.7167], ["O", 0.017, 0.4969, 0.6446], ["O", 0.8676, 0.2977, 0.9121], ["O", 0.577, 0.2542, 0.9116], ["Mg", 0.6307, 0.2851, 0.7381], ["Mg", 0.6477, 0.0059, 0.8342], ["O", 0.5647, 0.1004, 0.8042], ["O", 0.3556, 0.6892, 0.9635], ["O", 0.4941, 0.0139, 0.6436], ["Mg", 0.6267, 0.2882, 0.8295], ["Ti", 0.1348, 0.4387, 0.872], ["O", 0.3375, 0.1539, 0.9611], ["O", 0.788, 0.9321, 0.8649], ["O", 0.162, 0.4534, 0.9134], ["O", 0.1284, 0.6116, 0.8612], ["O", 0.6635, 0.8482, 0.9643], ["Mg", 0.859, 0.2612, 0.6792], ["O", 0.3283, 0.493, 0.6949], ["O", 0.8122, 0.806, 0.9146], ["Mg", 0.9482, 0.0162, 0.7238], ["Mg", 0.8276, 0.1357, 0.8831], ["Mg", 0.4072, 0.3598, 0.7844], ["O", 0.5023, 0.5094, 0.6436], ["O", 0.6655, 0.8291, 0.6428], ["O", 0.298, 0.4687, 0.8607], ["Ti", 0.4953, 0.8525, 0.9362], ["O", 0.1631, 0.3472, 0.9634], ["O", 0.8504, 0.1715, 0.9636], ["Mg", 0.8038, 0.6707, 0.7313], ["Mg", 0.3324, 0.3477, 0.6643], ["Mg", 0.491, 0.1018, 0.8823], ["O", 0.3669, 0.4507, 0.7497], ["O", 0.6731, 0.3261, 0.9656], ["O", 0.9709, 0.9814, 0.9644], ["Mg", 0.7349, 0.1412, 0.7773], ["Ti", 0.1851, 0.3888, 0.7287], ["Mg", 0.2822, 0.1154, 0.7248], ["O", 0.9063, 0.8533, 0.7531], ["O", 0.004, 0.2632, 0.8546], ["O", 0.3176, 0.1665, 0.644], ["O", 0.8281, 0.6577, 0.965], ["Ti", 0.6541, 0.0159, 0.7162], ["O", 0.3156, 0.0107, 0.6897], ["O", 0.6712, 0.1975, 0.7006], ["O", 0.0451, 0.9174, 0.6981], ["Ti", 0.4098, 0.044, 0.7746], ["Ti", 0.1657, 0.5276, 0.6711], ["O", 0.1031, 0.4559, 0.7569], ["O", 0.4344, 0.2258, 0.8533], ["Mg", 0.3623, 0.8548, 0.6698], ["O", 0.0502, 0.3854, 0.6984], ["O", 0.3851, 0.9054, 0.9133], ["O", 0.9296, 0.7615, 0.8509], ["O", 0.4256, 0.2099, 0.76], ["Ti", 0.0088, 0.3556, 0.9407], ["Ti", 0.8315, 0.9641, 0.9378], ["O", 0.0162, 0.0081, 0.6422], ["Mg", 0.3416, 0.5237, 0.9397], ["Ti", 0.1565, 0.9774, 0.6649], ["Ti", 0.8256, 0.9231, 0.7834], ["Mg", 0.5206, 0.6925, 0.6714], ["O", 0.6758, 0.99, 0.918], ["O", 0.5986, 0.6119, 0.8633], ["O", 0.4771, 0.6986, 0.9123], ["O", 0.8014, 0.344, 0.7661], ["O", 0.5543, 0.0564, 0.748], ["Ti", 0.0451, 0.1532, 0.8247], ["Ti", 0.9709, 0.5133, 0.7655], ["O", 0.8399, 0.0908, 0.8073], ["Ti", 0.9619, 0.9325, 0.8837], ["O", 0.959, 0.0813, 0.9081], ["O", 0.3425, 0.6746, 0.6447], ["O", 0.1723, 0.843, 0.6426], ["Mg", 0.6794, 0.1785, 0.9399], ["O", 0.564, 0.4357, 0.8134], ["O", 0.1775, 0.3573, 0.6435], ["O", 0.6579, 0.3437, 0.6452], ["O", 0.0839, 0.9005, 0.9082], ["O", 0.2653, 0.986, 0.8049], ["O", 0.2364, 0.9272, 0.7501], ["O", 0.1406, 0.1995, 0.7282], ["O", 0.5129, 0.0036, 0.9643], ["Mg", 0.4388, 0.4172, 0.8479], ["O", 0.4805, 0.48, 0.9617], ["O", 0.1327, 0.8161, 0.962], ["O", 0.8069, 0.4641, 0.8478], ["O", 0.8446, 0.6777, 0.6431], ["O", 0.6412, 0.4773, 0.7419], ["Mg", 0.263, 0.9735, 0.9359], ["O", 0.8385, 0.1662, 0.6421], ["Ti", 0.9765, 0.6268, 0.8419], ["Mg", 0.0758, 0.8648, 0.7811], ["Mg", 0.5151, 0.3272, 0.9445], ["Ti", 0.6091, 0.7693, 0.8788], ["O", 0.2999, 0.949, 0.8629], ["Mg", 0.7122, 0.6336, 0.8277], ["Ti", 0.9429, 0.7306, 0.9321], ["O", 0.2281, 0.2618, 0.8124], ["O", 0.9986, 0.4864, 0.9641], ["O", 0.1028, 0.0692, 0.8567], ["O", 0.5042, 0.8274, 0.8569], ["O", 0.001, 0.6415, 0.7994], ["O", 0.4442, 0.3071, 0.698], ["Mg", 0.6818, 0.53, 0.6623], ["Mg", 0.8361, 0.9936, 0.6578], ["O", 0.9664, 0.6284, 0.7367], ["Mg", 0.5095, 0.1752, 0.6702], ["Mg", 0.3177, 0.7837, 0.8748], ["O", 0.7685, 0.0059, 0.7508], ["O", 0.8318, 0.0629, 0.6966], ["O", 0.6964, 0.77, 0.8011], ["O", 0.6452, 0.6314, 0.6977]]}, "structure_after_r2scan": {"lattice_angstrom": [[9.228, 5.328, 0.0], [-9.228, 5.328, 0.0], [0.0, 0.0, 45.157]], "sites_fractional": [["Si", 0.0013, 0.4988, 0.6075], ["Si", 0.1675, 0.8329, 0.6052], ["Si", 0.0045, 0.0014, 0.6055], ["Si", 0.1674, 0.3372, 0.6071], ["Si", 0.3364, 0.6677, 0.6069], ["Si", 0.3306, 0.1651, 0.6069], ["Si", 0.501, 0.5016, 0.6062], ["Si", 0.6644, 0.829, 0.6064], ["Si", 0.5008, 0.002, 0.6075], ["Si", 0.6669, 0.3344, 0.6082], ["Si", 0.8377, 0.6696, 0.6073], ["Si", 0.8346, 0.1676, 0.6066], ["C", 0.168, 0.666, 0.5934], ["C", 0.3337, 0.0009, 0.5927], ["C", 0.1677, 0.1698, 0.5929], ["C", 0.3348, 0.5019, 0.5927], ["C", 0.5004, 0.8348, 0.5932], ["C", 0.4989, 0.3323, 0.5936], ["C", 0.6681, 0.6657, 0.5925], ["C", 0.8341, 0.9985, 0.5934], ["C", 0.6674, 0.1683, 0.5936], ["C", 0.8349, 0.4998, 0.5939], ["C", 0.0026, 0.8348, 0.5923], ["C", 0.0006, 0.3338, 0.5928], ["Si", 0.1668, 0.6662, 0.5512], ["Si", 0.3335, 0.0005, 0.5511], ["Si", 0.167, 0.1675, 0.5511], ["Si", 0.3337, 0.5005, 0.5511], ["Si", 0.4998, 0.8335, 0.5513], ["Si", 0.4997, 0.3328, 0.5515], ["Si", 0.6668, 0.6662, 0.5511], ["Si", 0.8334, 0.9994, 0.5513], ["Si", 0.6667, 0.1672, 0.5516], ["Si", 0.8334, 0.4994, 0.5517], ["Si", 0.0001, 0.8333, 0.5508], ["Si", 0.0, 0.3335, 0.5512], ["C", 0.1667, 0.5, 0.5373], ["C", 0.3333, 0.8333, 0.5373], ["C", 0.1667, 1.0, 0.5373], ["C", 0.3333, 0.3333, 0.5373], ["C", 0.5, 0.6667, 0.5373], ["C", 0.5, 0.1667, 0.5373], ["C", 0.6667, 0.5, 0.5373], ["C", 0.8333, 0.8333, 0.5373], ["C", 0.6667, 1.0, 0.5373], ["C", 0.8333, 0.3333, 0.5373], ["C", 0.0, 0.6667, 0.5373], ["C", 0.0, 0.1667, 0.5373], ["Si", 0.1667, 0.5, 0.4954], ["Si", 0.3333, 0.8333, 0.4954], ["Si", 0.1667, 1.0, 0.4954], ["Si", 0.3333, 0.3333, 0.4954], ["Si", 0.5, 0.6667, 0.4954], ["Si", 0.5, 0.1667, 0.4954], ["Si", 0.6667, 0.5, 0.4954], ["Si", 0.8333, 0.8333, 0.4954], ["Si", 0.6667, 1.0, 0.4954], ["Si", 0.8333, 0.3333, 0.4954], ["Si", 0.0, 0.6667, 0.4954], ["Si", 0.0, 0.1667, 0.4954], ["C", 0.1667, 0.6667, 0.4814], ["C", 0.3333, 0.0, 0.4814], ["C", 0.1667, 0.1667, 0.4814], ["C", 0.3333, 0.5, 0.4814], ["C", 0.5, 0.8333, 0.4814], ["C", 0.5, 0.3333, 0.4814], ["C", 0.6667, 0.6667, 0.4814], ["C", 0.8333, 0.0, 0.4814], ["C", 0.6667, 0.1667, 0.4814], ["C", 0.8333, 0.5, 0.4814], ["C", 0.0, 0.8333, 0.4814], ["C", 0.0, 0.3333, 0.4814], ["Si", 0.1667, 0.6667, 0.4396], ["Si", 0.3333, 0.0, 0.4396], ["Si", 0.1667, 0.1667, 0.4396], ["Si", 0.3333, 0.5, 0.4396], ["Si", 0.5, 0.8333, 0.4396], ["Si", 0.5, 0.3333, 0.4396], ["Si", 0.6667, 0.6667, 0.4396], ["Si", 0.8333, 0.0, 0.4396], ["Si", 0.6667, 0.1667, 0.4396], ["Si", 0.8333, 0.5, 0.4396], ["Si", 0.0, 0.8333, 0.4396], ["Si", 0.0, 0.3333, 0.4396], ["C", 1.0, 0.5, 0.4258], ["C", 0.1667, 0.8333, 0.4258], ["C", 0.0, 0.0, 0.4258], ["C", 0.1667, 0.3333, 0.4258], ["C", 0.3333, 0.6667, 0.4258], ["C", 0.3333, 0.1667, 0.4258], ["C", 0.5, 0.5, 0.4258], ["C", 0.6667, 0.8333, 0.4258], ["C", 0.5, 1.0, 0.4258], ["C", 0.6667, 0.3333, 0.4258], ["C", 0.8333, 0.6667, 0.4258], ["C", 0.8333, 0.1667, 0.4258], ["Si", 1.0, 0.5, 0.3838], ["Si", 0.1667, 0.8333, 0.3838], ["Si", 0.0, 0.0, 0.3838], ["Si", 0.1667, 0.3333, 0.3838], ["Si", 0.3333, 0.6667, 0.3838], ["Si", 0.3333, 0.1667, 0.3838], ["Si", 0.5, 0.5, 0.3838], ["Si", 0.6667, 0.8333, 0.3838], ["Si", 0.5, 1.0, 0.3838], ["Si", 0.6667, 0.3333, 0.3838], ["Si", 0.8333, 0.6667, 0.3838], ["Si", 0.8333, 0.1667, 0.3838], ["C", 0.1667, 0.6667, 0.3699], ["C", 0.3333, 0.0, 0.3699], ["C", 0.1667, 0.1667, 0.3699], ["C", 0.3333, 0.5, 0.3699], ["C", 0.5, 0.8333, 0.3699], ["C", 0.5, 0.3333, 0.3699], ["C", 0.6667, 0.6667, 0.3699], ["C", 0.8333, 0.0, 0.3699], ["C", 0.6667, 0.1667, 0.3699], ["C", 0.8333, 0.5, 0.3699], ["C", 0.0, 0.8333, 0.3699], ["C", 0.0, 0.3333, 0.3699], ["H", 0.1667, 0.6667, 0.3462], ["H", 0.3333, 0.0, 0.3462], ["H", 0.1667, 0.1667, 0.3462], ["H", 0.3333, 0.5, 0.3462], ["H", 0.5, 0.8333, 0.3462], ["H", 0.5, 0.3333, 0.3462], ["H", 0.6667, 0.6667, 0.3462], ["H", 0.8333, 0.0, 0.3462], ["H", 0.6667, 0.1667, 0.3462], ["H", 0.8333, 0.5, 0.3462], ["H", 0.0, 0.8333, 0.3462], ["H", 0.0, 0.3333, 0.3462], ["Si", 0.9988, 0.4983, 0.0004], ["Si", 0.1581, 0.8295, 0.9986], ["Si", 0.996, 0.9978, 0.0012], ["Si", 0.1659, 0.335, 0.9997], ["Si", 0.3358, 0.672, 0.9998], ["Si", 0.3323, 0.1637, 0.9982], ["Si", 0.4961, 0.4976, 0.9984], ["Si", 0.6643, 0.8346, 0.0016], ["Si", 0.5003, 0.0015, 0.0007], ["Si", 0.6688, 0.3341, 0.0011], ["Si", 0.8307, 0.6663, 0.0007], ["Si", 0.8352, 0.1674, 0.0015], ["C", 0.1657, 0.6669, 0.0128], ["C", 0.3294, 0.9967, 0.0128], ["C", 0.1664, 0.1667, 0.0125], ["C", 0.3328, 0.5021, 0.0132], ["C", 0.4993, 0.8353, 0.0148], ["C", 0.4982, 0.3323, 0.0132], ["C", 0.6626, 0.6652, 0.0132], ["C", 0.8319, 0.0001, 0.015], ["C", 0.6677, 0.1666, 0.0145], ["C", 0.8344, 0.5014, 0.0143], ["C", 0.9974, 0.8326, 0.0145], ["C", 0.0001, 0.3333, 0.0146], ["Si", 0.1665, 0.6668, 0.0553], ["Si", 0.3322, 0.9991, 0.0552], ["Si", 0.167, 0.1668, 0.0552], ["Si", 0.3334, 0.5004, 0.0553], ["Si", 0.4996, 0.8335, 0.0561], ["Si", 0.4992, 0.333, 0.0552], ["Si", 0.6655, 0.6659, 0.0555], ["Si", 0.8329, 0.0, 0.0564], ["Si", 0.6669, 0.1664, 0.056], ["Si", 0.8338, 0.5003, 0.0559], ["Si", 0.9998, 0.8331, 0.0559], ["Si", 0.0, 0.3333, 0.056], ["C", 0.1667, 0.5, 0.0696], ["C", 0.3333, 0.8333, 0.0696], ["C", 0.1667, 1.0, 0.0696], ["C", 0.3333, 0.3333, 0.0696], ["C", 0.5, 0.6667, 0.0696], ["C", 0.5, 0.1667, 0.0696], ["C", 0.6667, 0.5, 0.0696], ["C", 0.8333, 0.8333, 0.0696], ["C", 0.6667, 1.0, 0.0696], ["C", 0.8333, 0.3333, 0.0696], ["C", 0.0, 0.6667, 0.0696], ["C", 0.0, 0.1667, 0.0696], ["Si", 0.1667, 0.5, 0.1115], ["Si", 0.3333, 0.8333, 0.1115], ["Si", 0.1667, 1.0, 0.1115], ["Si", 0.3333, 0.3333, 0.1115], ["Si", 0.5, 0.6667, 0.1115], ["Si", 0.5, 0.1667, 0.1115], ["Si", 0.6667, 0.5, 0.1115], ["Si", 0.8333, 0.8333, 0.1115], ["Si", 0.6667, 1.0, 0.1115], ["Si", 0.8333, 0.3333, 0.1115], ["Si", 0.0, 0.6667, 0.1115], ["Si", 0.0, 0.1667, 0.1115], ["C", 0.1667, 0.6667, 0.1255], ["C", 0.3333, 0.0, 0.1255], ["C", 0.1667, 0.1667, 0.1255], ["C", 0.3333, 0.5, 0.1255], ["C", 0.5, 0.8333, 0.1255], ["C", 0.5, 0.3333, 0.1255], ["C", 0.6667, 0.6667, 0.1255], ["C", 0.8333, 0.0, 0.1255], ["C", 0.6667, 0.1667, 0.1255], ["C", 0.8333, 0.5, 0.1255], ["C", 0.0, 0.8333, 0.1255], ["C", 0.0, 0.3333, 0.1255], ["Si", 0.1667, 0.6667, 0.1673], ["Si", 0.3333, 0.0, 0.1673], ["Si", 0.1667, 0.1667, 0.1673], ["Si", 0.3333, 0.5, 0.1673], ["Si", 0.5, 0.8333, 0.1673], ["Si", 0.5, 0.3333, 0.1673], ["Si", 0.6667, 0.6667, 0.1673], ["Si", 0.8333, 0.0, 0.1673], ["Si", 0.6667, 0.1667, 0.1673], ["Si", 0.8333, 0.5, 0.1673], ["Si", 0.0, 0.8333, 0.1673], ["Si", 0.0, 0.3333, 0.1673], ["C", 1.0, 0.5, 0.1811], ["C", 0.1667, 0.8333, 0.1811], ["C", 0.0, 0.0, 0.1811], ["C", 0.1667, 0.3333, 0.1811], ["C", 0.3333, 0.6667, 0.1811], ["C", 0.3333, 0.1667, 0.1811], ["C", 0.5, 0.5, 0.1811], ["C", 0.6667, 0.8333, 0.1811], ["C", 0.5, 1.0, 0.1811], ["C", 0.6667, 0.3333, 0.1811], ["C", 0.8333, 0.6667, 0.1811], ["C", 0.8333, 0.1667, 0.1811], ["Si", 1.0, 0.5, 0.223], ["Si", 0.1667, 0.8333, 0.223], ["Si", 0.0, 0.0, 0.223], ["Si", 0.1667, 0.3333, 0.223], ["Si", 0.3333, 0.6667, 0.223], ["Si", 0.3333, 0.1667, 0.223], ["Si", 0.5, 0.5, 0.223], ["Si", 0.6667, 0.8333, 0.223], ["Si", 0.5, 1.0, 0.223], ["Si", 0.6667, 0.3333, 0.223], ["Si", 0.8333, 0.6667, 0.223], ["Si", 0.8333, 0.1667, 0.223], ["C", 0.1667, 0.6667, 0.237], ["C", 0.3333, 0.0, 0.237], ["C", 0.1667, 0.1667, 0.237], ["C", 0.3333, 0.5, 0.237], ["C", 0.5, 0.8333, 0.237], ["C", 0.5, 0.3333, 0.237], ["C", 0.6667, 0.6667, 0.237], ["C", 0.8333, 0.0, 0.237], ["C", 0.6667, 0.1667, 0.237], ["C", 0.8333, 0.5, 0.237], ["C", 0.0, 0.8333, 0.237], ["C", 0.0, 0.3333, 0.237], ["H", 0.1667, 0.6667, 0.2607], ["H", 0.3333, 0.0, 0.2607], ["H", 0.1667, 0.1667, 0.2607], ["H", 0.3333, 0.5, 0.2607], ["H", 0.5, 0.8333, 0.2607], ["H", 0.5, 0.3333, 0.2607], ["H", 0.6667, 0.6667, 0.2607], ["H", 0.8333, 0.0, 0.2607], ["H", 0.6667, 0.1667, 0.2607], ["H", 0.8333, 0.5, 0.2607], ["H", 0.0, 0.8333, 0.2607], ["H", 0.0, 0.3333, 0.2607], ["O", 0.9068, 0.6208, 0.9096], ["O", 0.0099, 0.0032, 0.8008], ["O", 0.5194, 0.8489, 0.6959], ["Ti", 0.519, 0.4718, 0.7191], ["Mg", 0.7755, 0.4212, 0.8949], ["Ti", 0.2719, 0.07, 0.8422], ["O", 0.2003, 0.677, 0.6913], ["O", 0.67, 0.1563, 0.8604], ["Mg", 0.1516, 0.7933, 0.7183], ["O", 0.0177, 0.4955, 0.644], ["O", 0.8635, 0.3107, 0.9128], ["O", 0.5782, 0.265, 0.9112], ["Mg", 0.6304, 0.2752, 0.7341], ["Mg", 0.6517, 0.0056, 0.8333], ["O", 0.5676, 0.1038, 0.8034], ["O", 0.3573, 0.6916, 0.9633], ["O", 0.4904, 0.0054, 0.6433], ["Mg", 0.6313, 0.2864, 0.8307], ["Ti", 0.1518, 0.4456, 0.8718], ["O", 0.34, 0.1581, 0.9618], ["O", 0.8089, 0.9561, 0.8676], ["O", 0.1649, 0.4609, 0.9133], ["O", 0.144, 0.6124, 0.8591], ["O", 0.664, 0.8532, 0.965], ["Mg", 0.8587, 0.2463, 0.6799], ["O", 0.3336, 0.4864, 0.693], ["O", 0.8263, 0.8409, 0.9158], ["Mg", 0.9497, 0.0024, 0.723], ["Mg", 0.8275, 0.1555, 0.8828], ["Mg", 0.4085, 0.3598, 0.7848], ["O", 0.5019, 0.5036, 0.643], ["O", 0.6614, 0.8227, 0.6424], ["O", 0.3176, 0.4678, 0.8638], ["Ti", 0.4953, 0.8534, 0.9361], ["O", 0.1634, 0.3483, 0.9633], ["O", 0.8473, 0.1697, 0.9641], ["Mg", 0.8327, 0.6766, 0.728], ["Mg", 0.3341, 0.3392, 0.6635], ["Mg", 0.4955, 0.1096, 0.8824], ["O", 0.3798, 0.4406, 0.7474], ["O", 0.6722, 0.3293, 0.9656], ["O", 0.9707, 0.9847, 0.9651], ["Mg", 0.7275, 0.1322, 0.7757], ["Ti", 0.1981, 0.3758, 0.7246], ["Mg", 0.2953, 0.1181, 0.7246], ["O", 0.904, 0.8479, 0.7543], ["O", 0.0104, 0.2744, 0.8554], ["O", 0.3167, 0.1579, 0.6442], ["O", 0.8306, 0.668, 0.9648], ["Ti", 0.6475, 0.0031, 0.7154], ["O", 0.303, 0.9962, 0.6904], ["O", 0.6634, 0.1781, 0.6983], ["O", 0.0206, 0.8748, 0.6979], ["Ti", 0.4116, 0.0464, 0.7745], ["Ti", 0.1641, 0.5197, 0.6698], ["O", 0.1224, 0.4342, 0.7537], ["O", 0.4385, 0.2319, 0.8534], ["Mg", 0.358, 0.8446, 0.6688], ["O", 0.0525, 0.3736, 0.6969], ["O", 0.3853, 0.9033, 0.913], ["O", 0.9529, 0.7267, 0.82], ["O", 0.4369, 0.2152, 0.7596], ["Ti", 0.0111, 0.3557, 0.9397], ["Ti", 0.827, 0.9833, 0.9419], ["O", 0.0145, 0.0017, 0.6428], ["Mg", 0.3439, 0.5268, 0.9398], ["Ti", 0.1403, 0.9559, 0.6659], ["Ti", 0.823, 0.9242, 0.7831], ["Mg", 0.5168, 0.6814, 0.6704], ["O", 0.6774, 0.0024, 0.9191], ["O", 0.6352, 0.632, 0.863], ["O", 0.4928, 0.7061, 0.9127], ["O", 0.808, 0.3155, 0.7552], ["O", 0.5419, 0.0413, 0.7469], ["Ti", 0.0449, 0.1623, 0.8235], ["Ti", 0.9795, 0.4776, 0.7601], ["O", 0.8381, 0.0956, 0.8069], ["Ti", 0.9839, 0.9934, 0.8902], ["O", 0.9726, 0.1268, 0.9132], ["O", 0.3404, 0.6688, 0.644], ["O", 0.1703, 0.8361, 0.6423], ["Mg", 0.6789, 0.1852, 0.9399], ["O", 0.571, 0.439, 0.813], ["O", 0.1791, 0.3535, 0.6431], ["O", 0.6571, 0.3387, 0.6447], ["O", 0.098, 0.9361, 0.9109], ["O", 0.2691, 0.9977, 0.8056], ["O", 0.2351, 0.9329, 0.7514], ["O", 0.1475, 0.1822, 0.7226], ["O", 0.5092, 0.0055, 0.9642], ["Mg", 0.4678, 0.4345, 0.8497], ["O", 0.4812, 0.4833, 0.962], ["O", 0.1353, 0.8236, 0.9623], ["O", 0.8074, 0.4626, 0.8507], ["O", 0.8446, 0.6753, 0.6426], ["O", 0.6679, 0.4784, 0.7385], ["Mg", 0.2737, 0.9801, 0.9371], ["O", 0.8389, 0.1595, 0.6422], ["Ti", 0.9811, 0.5862, 0.8345], ["Mg", 0.0726, 0.8726, 0.7838], ["Mg", 0.5137, 0.3304, 0.9452], ["Ti", 0.6312, 0.7815, 0.8796], ["O", 0.3064, 0.9535, 0.8632], ["Mg", 0.7294, 0.6385, 0.8231], ["Ti", 0.9517, 0.7606, 0.9336], ["O", 0.2225, 0.273, 0.8104], ["O", 0.9988, 0.4833, 0.9639], ["O", 0.1057, 0.0767, 0.8564], ["O", 0.5186, 0.8288, 0.8575], ["O", 0.9966, 0.5123, 0.7999], ["O", 0.4585, 0.302, 0.6975], ["Mg", 0.6823, 0.5249, 0.6611], ["Mg", 0.8316, 0.984, 0.6575], ["O", 0.9884, 0.6312, 0.74], ["Mg", 0.5045, 0.1664, 0.6684], ["Mg", 0.3275, 0.7882, 0.8735], ["O", 0.758, 0.9934, 0.7508], ["O", 0.8283, 0.0478, 0.6969], ["O", 0.6923, 0.7801, 0.8028], ["O", 0.65, 0.6299, 0.6962]]}, "definitions": "The barrier for holes is the channel's valence edge less the insulator's, and that for electrons is the insulator's conduction edge less the channel's. By our own rule, the glass's valence edge passes over one filled level for every 20 anions, which in oxides usually puts it 0.2 to 0.7 eV under the highest, and with nitrogen can put it further. Its conduction edge passes over up to as many empty levels that are spread over fewer than ten atoms.", "run_times": ["r²SCAN and HSE06 on the channel's crystal (8 atoms): 8 s on 16 vCPUs (Intel Xeon).", "melt, quench and vibrations of the glass with PET-MAD, 6 runs (120 atoms): 4,976 to 8,808 s each on 4 vCPUs (AMD EPYC).", "r²SCAN relaxation of the glass in the DFT code, 6 runs (120 atoms): 245 to 860 s each on 16 vCPUs (AMD EPYC, Intel Xeon).", "levels of the glass in the DFT code, once with HSE06 and twice with dielectric-dependent PBE0, 6 runs (120 atoms): 356 to 1,437 s each on 16 vCPUs (AMD EPYC, Intel Xeon).", "melt and quench of the insulator on the channel with PET-MAD, 10 runs (288 atoms): 766 to 1,817 s each on 16 vCPUs (AMD EPYC, Intel Xeon).", "r²SCAN relaxation of the stack in the DFT code, 10 runs (384 atoms): 194 to 613 s each on 16 vCPUs (AMD EPYC, Intel Xeon)."]}